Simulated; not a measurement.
{"formula": "Sr3La2N4", "space_group": "C2/m", "property": "optical response and colour of a metal", "method": {"name": "r²SCAN", "program": "dft", "known_error": "In our tests on 21 metals, its reflectance near 633 nm missed the measured one by 4 percentage points in the median, but by 19 to 28 in copper, TiN and AuAl₂, and in an earlier test by 38 in VN."}, "notes": ["The spectrum is that of independent particles, without local fields or spin–orbit coupling. The free electrons' damping isn't calculated, but taken as 0.1 eV. The transitions between bands are smeared by 0.1 eV, and their lifetimes, which would smooth peaks and dips, are left out.", "A reflectance is a flat surface's at normal incidence, and the colour is that of its mirror reflection in daylight. They and ε are means over polarisations. The film is free-standing and has that mean ε, and the sunlight is AM1.5G. The sphere is far smaller than the wavelength, and a value for a range is a mean over photon energy. The dip is the lowest clear local minimum from 390 to 750 nm, and its place is only rough.", "r²SCAN misplaces the f levels of La, so the transitions from or to them are unreliable."], "caution": "The crystal's structure or ground state is in some doubt; see the notes after the results.", "structure": {"cell": {"a": 12.61, "b": 3.774, "c": 9.511, "beta": 120.64}, "sites": [["Sr", "2a", 0, 0, 0], ["Sr", "4i", 0.2085, 0, 0.8254], ["La", "4i", 0.3915, 0, 0.6307], ["N", "4i", 0.2004, 0, 0.3199], ["N", "4i", 0.4104, 0, 0.1236]], "relaxed_in": "r²SCAN", "starting_structure": "a calculated one from the Alexandria database"}, "values": {"unscreened_plasma_energy_of_free_electrons_eV": null, "polarisation_of_plasmon_and_onset": "none, as they are those of the mean ε", "lowest_plasmon_eV": null, "interband_onset_eV": null, "reflectance_percent": {"450 nm": 24, "550 nm": 30, "633 nm": 25, "650 nm": 25}, "permittivity_at_633_nm": {"ε1": 7.6, "ε2": 3.9}, "dip_in_reflectance": {"wavelength_nm": 740, "reflectance_percent": 23}, "interband_ε2": {"0.5 eV": 5.0, "0.75 eV": 3.6, "1 eV": 5.3, "1.25 eV": 4.7, "1.5 eV": 3.1, "2 eV": 3.9, "3 eV": 4.9, "5 eV": 5.1}, "colour_CIELAB": {"L*": 60, "a*": -6, "b*": 5, "C*": 8}, "sunlight_absorbed_by_an_opaque_piece_percent": 74, "daylight_through_a_10_nm_film_percent": 55, "width_of_hyperbolic_range_eV": 0.0, "absorption_of_a_small_sphere_in_water_um2_per_um3": {"400 to 700 nm": 11, "700 to 1350 nm": 4.8}, "mean_interband_ε2_from_800_to_2500_nm": 4.2}, "ground_state": {"method": "r²SCAN", "program": "dft", "energy_above_hull_meV_per_atom": 60, "magnetic_order": "none"}, "notes_on_the_results": {"notes": ["In this method it is a semimetal, whose few free carriers depend on how the Fermi level is smeared. Their plasma energy comes out about 0.3 eV (0.5 along b, 0.3 at 12° from a and 0.2 at 42° from c), which is too rough to count as a value, and the plasmon gets none either.", "Up to 8 eV, the mean ε₂ of the transitions between bands has local peaks of 6.1 at 0.4 eV, 5.3 at 1.0 eV, 6.4 at 2.4 eV and 6.0 at 4.3 eV. It is already over 1 at 0.3 eV, the lowest energy that is looked at, so no onset is given.", "At 633 nm, by axis, ε is 4.9 + 0.58i at 42° from c, 7.9 + 7.8i along b and 10 + 3.3i at 11° from a. Depending on the polarisation, the reflectance runs from 15 to 33%, a contrast of 18 points.", "Between 0.5 and 5 eV, a small sphere of it in water absorbs with its most prominent peak at 1.38 eV, where its cross-section for each volume is 6.2 μm² per μm³ and ε is 2.4 + 5.1i for the polarisation that absorbs most. By 5 eV that cross-section has risen further, to 42. The sphere's plasmon needs ε₁ near −3.5 and a small ε₂.", "The remaining notes are on the crystal's structure and ground state.", "The ground state's bands, in r²SCAN, touch or overlap only slightly, and that functional can close a real gap."]}, "run_times": {"this_property": ["r²SCAN single point with independent-particle optics (9 atoms, 300 k-points, 95 empty bands): 53 min on 4 vCPUs (AMD EPYC)."]}}